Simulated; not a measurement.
{"formula": "AgC3O5N5", "space_group": "P2_1/c", "property": "point defect", "of": {"defect": "Ag vacancy"}, "method": {"name": "r²SCAN supercell at one k-point, searched from several starting structures in PBEsol, corrected for its size, and set against HSE06's band edges", "program": "VASP 6.6.1, with our DFT code for the band edges and the permittivity, and pydefect 0.10.1 for the correction"}, "notes": ["Charges from +3 to −1 were calculated, in a supercell of 112 atoms whose images lie 10.2 Å apart. There, at one mean-value k-point, away from Γ, VASP relaxed 14 defect structures with PBEsol, and then, with r²SCAN, the best at each charge that the defect held. A relaxation stops, often at its first step in the second functional, once it is predicted to gain under 4 meV more in the first or 8 meV in the second, and that gain is counted. One that runs out of steps may have up to 50 meV left. The size correction (after Kumagai and Oba) uses a static permittivity of 4.0 to 5.4 by axis.", "The remaining notes are on the crystal's structure and ground state.", "r²SCAN puts Cu's and Ag's filled d levels too high, so such a compound's gap is typically 0.8 to 1.5 eV too narrow, and can close."], "caution": "Some of these results are doubtful; see the notes after them.", "values": {"stable_charges": null, "transition_levels": null, "formation_energy_with_fermi_level_at_valence_band_top_eV": null, "formation_energy_with_fermi_level_in_mid_gap_eV": null}, "structure": {"cell": {"a": 10.09, "b": 5.091, "c": 14.322, "beta": 103.53}, "sites": [["Ag", "4e", 0.1285, 0.1582, 0.1314], ["C", "4e", 0.2149, 0.5266, 0.3564], ["C", "4e", 0.3201, 0.1505, 0.8413], ["C", "4e", 0.4531, 0.2052, 0.9017], ["O", "4e", 0.0546, 0.66, 0.7954], ["O", "4e", 0.0969, 0.6635, 0.4681], ["O", "4e", 0.1786, 0.6768, 0.2042], ["O", "4e", 0.2292, 0.1791, 0.9966], ["O", "4e", 0.4241, 0.0526, 0.2781], ["N", "4e", 0.1456, 0.6885, 0.2831], ["N", "4e", 0.1771, -0.008, 0.9428], ["N", "4e", 0.3056, 0.1994, 0.2656], ["N", "4e", 0.4714, 0.5977, 0.5139], ["N", "4e", 0.4882, 0.6112, 0.1387]], "relaxed_in": "r²SCAN", "starting_structure": "a measured one from the Crystallography Open Database"}, "ground_state": {"method": "r²SCAN", "program": "our DFT code", "energy_above_hull_meV_per_atom": 906, "magnetic_order": "none"}, "notes_on_the_results": {"notes": ["The band edges are HSE06's, by our DFT code, 2.7 eV apart. Aligned by the mean electrostatic potential, HSE06's valence-band top lies 0.76 eV below r²SCAN's, and its conduction-band bottom 0.48 eV above r²SCAN's, whose gap is 1.46 eV with the supercell's settings. Unless it is said below, a deep level stays put while those edges move, so its depth changes by that edge's shift.", "The defect's levels aren't settled, since at a charge of +2 a run didn't finish or didn't settle.", "The study goes on without counting those runs of the defect, so none of the numbers below is settled. That leaves no calculated state at a charge of +2, though one there may be stable. It may lie far lower, so any formation energy below may be far too high, and any charge beyond those that were calculated is a guess. As the Fermi level rises through the gap, the defect's charge goes from 0 to −1. (0/−1) isn't settled: at a charge of 0, no state was found that holds its hole, but with a calculated band mass of 14 free-electron masses that would be bound too tightly for a hydrogen-like model. It isn't known whether the defect can turn positive.", "At a charge of −1, its nearest N (at first 2.31 Å away) moves about 0.05 Å outwards, and its 5 nearest O (at first 2.38 to 2.81 Å away) move by up to 0.3 Å outwards and 0.1 Å inwards.", "Formation energy, not settled: 1.36 eV with the Fermi level in mid-gap (2.45 eV or less at the valence-band top and 0.01 eV at the conduction-band bottom), with a chemical potential, counted from the element at 0 K, of 0.00 eV for Ag, in equilibrium with elemental Ag. By these energies the crystal can't form from N₂ and O₂ at 1000 K and 1 bar (−1.03 eV for N and −1.10 eV for O), so, of the growths that its competing phases allow, the one that needs the least of those gases is taken, whether or not it is the best. These energies put the crystal 900 meV per atom above its competing phases of other formulas, so it is taken as level with them, which narrows the chemical potentials' range or fixes them.", "At a charge of +2 at least one starting structure didn't settle, or rearranged the whole cell, and is left out.", "These further numbers aren't settled. By r²SCAN's own states, at +1, 0 and −1, (0/−1) lies 1.18 eV inside the valence band."], "on_the_method": {"known_error": "This sort of defect wasn't checked systematically, but donors' levels deeper than 0.1 eV were 0.4 eV from measured ones on average, and anion vacancies' 0.6 eV; formation energies were 0.5 eV off for Schottky and Frenkel pairs, nearly all in halides, and a like calculation of neutral oxygen vacancies was 0.8 eV off."}}, "run_times": {"this_property": ["Our DFT code, r²SCAN single point (56 atoms, 18 k-points): 10 s on 16 vCPUs (AMD EPYC).", "Our DFT code, HSE06 single point with band energies (56 atoms, 18 k-points, bands at 4 k-points): 7.4 min on 32 vCPUs (AMD EPYC).", "Our DFT code, r²SCAN single point with band energies (56 atoms, 30 k-points, bands at 4 k-points): 18 s on 16 vCPUs (AMD EPYC).", "Our DFT code, r²SCAN DFPT Γ-point phonons, permittivity and Born charges with their ground state (56 atoms, 36 k-points, further k-points of its own for the field's response): 6.7 min on 16 vCPUs (AMD EPYC).", "pydefect, finite-size charge corrections, 12 runs: 2 to 3 s each on 4 vCPUs, summing to 35 s.", "Its runs, timed or not, include those on the perfect crystal, and any on an element, but not those behind its hull of competing phases."]}}